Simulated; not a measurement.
{"formula": "SbHSF10", "space_group": "P2_1/c", "property": "Mössbauer parameters", "of": {"nucleus": "121Sb"}, "method": {"name": "r²SCAN+rVV10", "program": "dft", "known_error": "In our tests its isomer shifts missed 16 measured ones by 0.5 mm/s on average, and its quadrupole couplings missed 83 measured ones of various elements, three of them Sb's, by 10% in the median."}, "notes": ["The parameters are for atoms at rest. Velocities are for the γ ray of 37.13 keV. The coupling is eQVzz, for the ground level's tabulated quadrupole moment Q of −543 mb (Stone, IAEA, INDC(NDS)-0833, 2021).", "The isomer shift is against InSb, from the density at the nucleus by a straight line that is fitted to the measured shifts of 16 sites. In our tests that line put InSb itself at +0.47 mm/s, and not at zero. How well it ranks similar crystals hasn't been tested.", "Spin–orbit coupling is left out, which can move the gradients at and beside Sb. In our tests it moved some heavy elements' by next to nothing, and Bi's in Bi₂Se₃ by over half.", "Where the asymmetry is near 1, the signs and Vzz's axis say little.", "The remaining notes are on the crystal's structure and ground state.", "In a crystal of molecules, the gap in r²SCAN+rVV10 was typically 35 to 45% narrower than by G₀W₀ in our tests."], "values": {"sites": {"Sb": {"isomer_shift_mm_per_s": 9.95, "quadrupole_coupling_mm_per_s": -2.56, "Vzz_1e21_V_per_m2": 5.85, "asymmetry": 0.96, "Vzz_axis": "towards a neighbouring F"}}}, "structure": {"cell": {"a": 5.49, "b": 9.932, "c": 12.418, "beta": 99.91}, "sites": [["Sb", "4e", 0.1242, 0.2484, 0.4672], ["H", "4e", 0.2648, 0.6077, 0.3825], ["S", "4e", 0.4518, 0.5292, 0.7916], ["F", "4e", 0.0452, 0.1816, 0.8248], ["F", "4e", 0.0957, 0.6047, 0.0704], ["F", "4e", 0.1335, 0.6488, 0.4876], ["F", "4e", 0.2146, 0.1808, 0.6126], ["F", "4e", 0.2439, 0.0541, 0.2252], ["F", "4e", 0.2863, 0.6041, 0.3083], ["F", "4e", 0.2904, 0.6102, 0.8572], ["F", "4e", 0.348, 0.1093, 1.0054], ["F", "4e", 0.3866, 0.1423, 0.4275], ["F", "4e", 0.4665, 0.6355, 0.704]], "relaxed_in": "r²SCAN+rVV10", "starting_structure": "a measured one from the Crystallography Open Database"}, "ground_state": {"method": "r²SCAN+rVV10", "program": "dft", "energy_above_hull_meV_per_atom": 0, "magnetic_order": "none"}, "notes_on_the_results": {"notes": ["By Löwdin's projections, Sb's valence shell holds 0.87 s and 1.46 p electrons, of which the p orbital along the axis of Vzz holds 0.49 electrons, and the two across it 0.49 each on average. These counts move charge from anions to cations, so they compare only between sites with like neighbours, and to about 0.03 electron. In our tests an imbalance of under 0.2 electron followed the gradient poorly. In a few test crystals an s electron was worth about −19 mm/s of shift, and a p electron +1.", "The remaining notes are on the crystal's structure and ground state.", "Its volume ends 8% smaller than in the measured structure from which it began. The calculation leaves out thermal and zero-point expansion."]}, "run_times": {"this_property": ["r²SCAN+rVV10 single point with electric field gradients (52 atoms, 72 k-points): 25 s on 16 vCPUs (AMD EPYC).", "r²SCAN+rVV10 single point (52 atoms, 72 k-points): 42 s on 16 vCPUs (Intel Xeon).", "Together these used 18 vCPU-minutes."]}}